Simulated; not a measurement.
{"formula": "Y7Pd2Pt2", "space_group": "Imm2", "property": "magnetic ground state among collinear orders", "method": {"name": "r²SCAN", "program": "dft", "known_error": "On metals with no moment on V to Ni or in an f shell in our tests, it told rightly whether a magnet has a net moment or is an antiferromagnet in 4 of 7, gave moments to 7 of 18 that have no magnetic order, and made weak magnets' moments several times too large. Its competing phases and elements may have used any of our builds. Put on one zero, their energies agreed within 0.13 meV per atom in nine of ten, but about one magnetic run in fifty ended in another state."}, "notes": ["The moments are spins alone, and a site's is that within a sphere whose radius is about 0.4 of its atom's shortest bond.", "A label such as Y1 counts that element's sites, in the structure's order.", "The values with spin–orbit coupling rest on a further run, with no atom moved and the spins started along c. All the others leave it out."], "caution": "Some of these results are doubtful; see the notes after them.", "structure": {"cell": {"a": 3.814, "b": 15.47, "c": 9.553}, "sites": [["Y", "2a", 0, 0, 0], ["Y", "4d", 0, 0.1149, 0.3807], ["Y", "4d", 0, 0.3056, 0.5884], ["Y", "4d", 0, 0.3772, 0.2307], ["Pd", "2a", 0, 0, 0.6247], ["Pd", "2b", 0, 0.5, 0.7219], ["Pt", "4d", 0, 0.2402, 0.8801]], "relaxed_in": "r²SCAN", "starting_structure": "a calculated one from the Alexandria database"}, "values": {"magnetic_order": "antiferromagnetic", "kind_of_order_is_decided_in_this_method": false, "net_moment_μB_per_formula_unit": 0.0, "site_moments_μB": {"Y1": [0.15, -0.15], "Y4": [0.08, -0.08], "Pd2": [0.04, -0.04]}, "with_spin_orbit": {"sizes_of_spin_moments_μB": {"Y": {"from": 0.01, "to": 0.15}}}, "without_it_on_the_same_k_points": {"sizes_of_spin_moments_μB": {"Y": {"from": 0.02, "to": 0.15}}}, "list_of_orders": [{"order": "parallel spins", "energy_meV_per_magnetic_atom": -2.3}, {"order": "the ground state's order (spins opposed in all of the Y1–Y1 pairs at 9.28 Å)", "energy_meV_per_magnetic_atom": 2.0}, {"order": "no moments", "energy_meV_per_magnetic_atom": 21}]}, "ground_state": {"method": "r²SCAN", "program": "dft", "energy_above_hull_meV_per_atom": 49}, "notes_on_the_results": {"notes": ["By their coarse meshes of k-points, the list's energies can be several meV off.", "The magnetic order is undecided, since the lowest states are too close to rank with confidence. One of them has a net moment of 0.7 μB per formula unit, and the values are for another. Spins are parallel out to 5.38 Å, and opposed in all of the Y1–Y4 pairs at 6.24 Å and in all of the Y4–Y4 pairs at 6.48 Å. The spins form (001) layers 2.2 to 2.6 Å apart, two up and two down. DFT often gives a metal weak moments that the real one lacks, so this one's may not be real.", "This is the lowest state found from five collinear starts. The list's distances and energies, per magnetic atom, are from rougher runs with fewer k-points, on the structure relaxed from parallel spins. With the two compared states relaxed and with the full k-points, this state lies 0.7 meV per magnetic atom below the state that is the list's zero. Most of the moment lies outside the spheres of the atoms that count as magnetic, so these energies aren't couplings between those atoms' spins. The atoms that count as magnetic here are 3/7 of the Y."]}}